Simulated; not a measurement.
{"material": "amorphous SiO₂/largely crystalline HfO₂ with an oxide layer of 75% Lu and 25% P", "family": "dipole layers between amorphous silica and largely crystalline hafnia", "design": {"dopant": "Lu", "codopant": "P", "share": 25}, "added_cations_1e14_per_cm2": {"Lu": 5.44, "P": 1.81}, "method": "Learned potentials made this structure. NEP89 quenched the two films, and PET-MAD relaxed them, and then, with every mass set to 25 u, melted the middle of the stack at 5000 K, held it at 3200 K for 4.5 ps, cooled it to 1400 K in 9 ps and then to 100 K, and relaxed it. r²SCAN at 500 eV (PAW, Γ point, dipole correction) then relaxed it for up to 12 steps, towards 0.12 eV/Å. Atoms tagged 0 stayed where the potentials put them, and those tagged 2 moved as one body. The undoped stacks' and crystalline oxides' values were calculated beforehand in the DFT code, with the same PAW files. A threshold shift is the vacuum step of a blank, which is the same stack with a layer of HfO₂, less this stack's. In trials with P alone, no chain of bonds joined the silica to the hafnia in 3 of 16 cells. The shift of such a cell is that of two separate faces with the oxide between them, and not of a bonded gate stack.", "check_against_measurements": "This method missed its check: for six elements, differences between mean shifts were 0.32 V off, where 0.25 was allowed and predicting no change gives 0.44. That supports a large change's direction, and not its size. The other quantities are unchecked. No measured shift was compared for Lu. No measured shift was compared for P.", "limits": "There is no silicon channel, gate metal or fixed charge, and the layer was put at the interface by hand. The potentials have no explicit long-range electrostatics. PET-MAD's energies favour large dipoles more than r²SCAN's do, so it probably exaggerates differences between layers. The slab's free faces can set its gap. The melt's height is fixed by an assumed volume for each oxide, which the added thickness mostly repeats.", "note": "This is one small glass. Its step scatters from glass to glass by 0.6 to 1.2 V, depending on the layer, so only the mean of many is a prediction. A state's shares are as the DFT code divides it among the atoms, and another division would give other shares.", "zero_of_the_shifts": "The blank only adds HfO₂ to HfO₂, which should shift nothing, yet its vacuum step lies 0.26 ± 0.05 V from that of the stack with no layer, for an unknown cause. So the zero of these shifts is unsure by about that much, and those from the blank were mostly more negative than the measured ones.", "threshold_shift_of_all_cells_V": {"mean": -0.301, "standard_error": 0.088, "cells": 125, "mean_from_the_stack_with_no_layer": -0.046}, "r2SCAN": {"vacuum_step_hafnia_less_silica_eV": -0.825, "slab_gap_eV": 4.253, "highest_filled_state_shares": {"O": 0.94, "Si": 0.02, "Hf": 0.0, "P": 0.0, "Lu": 0.03}, "lowest_empty_state_shares": {"O": 0.41, "Si": 0.0, "Hf": 0.58, "P": 0.0, "Lu": 0.01}, "threshold_shift_V": -0.141, "largest_force_left_eV_per_angstrom": 0.271, "dopants": {"Lu": {"effective_coordination_number": 5.61, "oxygen_bond_angstrom": 2.221, "share_of_its_oxygens_on_Si": 0.4, "share_of_its_oxygens_on_Hf": 0.63}, "P": {"effective_coordination_number": 3.95, "oxygen_bond_angstrom": 1.535, "share_of_its_oxygens_on_Si": 0.5, "share_of_its_oxygens_on_Hf": 0.0}}, "Si_O_Si_bridges": 40, "oxygens_on_one_Si": 16, "O_O_bonds": 0}, "HSE06_on_that_structure": {"vacuum_step_hafnia_less_silica_eV": -0.9, "slab_gap_eV": 5.375}, "structure_from_the_learned_potentials": {"cell_angstrom": [10.5, 10.5, 29.0], "elements": "O Si Si Si O O O Si O O O O O O O Si O O Si Si O O Si O O Si O O Si O Si O Si O Si O O O Si O O O O O Si Si O O O Si O O O O Si O O Si O O O O O Si O Si O Si Si Si O O O O Hf O O O Hf Hf O Hf O Hf Hf O O Hf O O O O Hf O O O O Hf Hf O O O Hf O O Hf O O O O Hf O Hf Hf O O Hf Hf Hf O O O O O O O O O Hf O O Hf Hf Hf Hf O O O O Hf O O O O O O P O O Lu O O Lu Lu P O O O O Lu O Lu O O Lu O", "tags": "0001010110010101001110110111000101111000000100001001010101111010110001011212121111122222121211121222222211212221121212112122121111212212112221111111111111111111111111", "positions_angstrom": [[7.743, 0.365, 5.447], [9.655, 6.299, 8.066], [7.18, 1.645, 6.322], [8.646, 6.995, 10.974], [1.966, 5.513, 5.649], [2.411, 3.424, 9.525], [10.245, 7.582, 7.28], [2.334, 9.749, 10.209], [2.518, 0.861, 10.428], [6.762, 8.245, 5.252], [7.498, 1.3, 7.9], [0.54, 1.803, 13.226], [8.402, 5.485, 7.415], [8.24, 5.476, 13.907], [0.429, 5.288, 7.987], [8.879, 2.376, 15.971], [3.124, 0.401, 6.673], [3.268, 7.054, 7.411], [2.351, 8.923, 12.415], [0.624, 6.975, 15.267], [7.153, 6.294, 10.953], [9.973, 4.476, 5.695], [5.658, 6.938, 10.951], [5.918, 8.498, 11.314], [5.882, 6.712, 7.24], [9.626, 5.309, 13.169], [8.497, 8.537, 11.454], [7.237, 10.303, 10.025], [1.796, 0.036, 7.543], [5.55, 1.588, 6.122], [4.544, 6.226, 7.998], [1.154, 9.228, 11.302], [3.195, 3.532, 8.09], [9.236, 6.846, 9.493], [2.539, 0.211, 15.05], [3.777, 10.244, 16.023], [1.961, 6.885, 16.214], [1.057, 1.199, 8.438], [6.973, 10.341, 8.449], [4.412, 6.795, 5.113], [4.245, 4.676, 7.615], [9.366, 8.758, 5.261], [4.045, 2.17, 8.198], [4.769, 6.336, 12.206], [7.913, 9.271, 5.841], [8.308, 4.665, 6.018], [7.144, 5.593, 5.214], [2.264, 9.379, 8.589], [0.328, 2.394, 10.723], [2.872, 6.86, 5.833], [5.365, 10.351, 8.091], [4.839, 6.543, 9.587], [7.734, 9.245, 7.49], [3.472, 9.075, 11.171], [6.051, 6.814, 5.628], [10.273, 3.077, 15.702], [7.751, 3.126, 5.992], [7.354, 0.402, 14.32], [0.457, 8.384, 14.519], [2.587, 9.957, 13.613], [0.381, 5.606, 14.272], [1.903, 3.441, 7.078], [9.743, 6.325, 11.931], [0.908, 4.65, 6.555], [3.41, 5.303, 14.056], [7.196, 9.498, 11.436], [0.64, 10.018, 6.572], [0.274, 8.526, 6.081], [4.538, 0.976, 7.24], [1.603, 2.019, 9.756], [1.712, 7.989, 5.443], [7.781, 9.564, 15.159], [8.337, 5.661, 18.21], [2.186, 5.6, 22.066], [10.143, 2.048, 19.791], [10.159, 2.104, 21.859], [4.62, 7.39, 14.545], [2.186, 9.1, 22.069], [4.675, 2.017, 19.721], [7.106, 3.934, 18.415], [8.79, 0.451, 19.84], [9.837, 5.546, 19.725], [0.903, 2.156, 18.267], [3.652, 9.099, 23.466], [6.316, 0.356, 22.364], [7.432, 2.107, 22.067], [4.904, 5.605, 21.882], [6.316, 7.354, 22.365], [8.76, 3.58, 19.534], [4.947, 0.353, 23.839], [3.226, 8.864, 18.182], [7.762, 3.856, 23.883], [7.223, 7.392, 18.513], [6.028, 3.789, 20.204], [7.903, 3.594, 16.533], [7.429, 9.105, 22.069], [5.936, 0.738, 15.098], [3.652, 2.098, 23.466], [8.909, 2.104, 23.447], [10.201, 7.354, 23.814], [7.761, 0.357, 23.882], [10.157, 5.603, 21.859], [3.651, 5.599, 23.464], [4.904, 9.104, 21.883], [5.999, 7.426, 20.146], [9.913, 9.075, 19.728], [2.504, 7.348, 23.882], [8.455, 9.067, 18.108], [2.504, 3.849, 23.882], [4.947, 7.35, 23.839], [1.072, 0.349, 22.347], [0.709, 5.5, 18.313], [4.537, 5.586, 19.823], [1.072, 3.849, 22.344], [3.447, 7.314, 20.084], [2.504, 0.348, 23.887], [7.354, 0.304, 18.487], [8.909, 5.603, 23.447], [4.616, 2.02, 16.14], [3.262, 5.706, 18.206], [10.202, 3.851, 23.815], [8.758, 7.355, 19.96], [10.2, 0.354, 23.815], [4.947, 3.852, 23.84], [5.844, 5.55, 18.288], [4.905, 2.106, 21.883], [6.097, 0.366, 20.182], [3.562, 1.999, 17.889], [1.967, 7.312, 18.443], [9.782, 7.066, 16.238], [2.187, 2.098, 22.068], [2.015, 3.858, 18.36], [1.071, 7.35, 22.344], [8.908, 9.103, 23.447], [4.532, 9.074, 19.741], [7.431, 5.604, 22.067], [6.717, 7.217, 16.499], [0.735, 3.847, 20.252], [7.762, 7.354, 23.881], [6.316, 3.855, 22.365], [10.157, 9.104, 21.859], [1.202, 0.163, 15.963], [0.759, 7.375, 20.157], [3.492, 3.76, 19.823], [8.747, 1.173, 17.122], [9.702, 3.794, 12.507], [0.479, 2.902, 12.205], [6.151, 2.017, 18.116], [3.544, 0.348, 19.887], [5.626, 8.992, 15.833], [7.143, 10.486, 12.734], [1.671, 3.817, 12.402], [3.976, 5.529, 16.18], [2.087, 0.246, 18.146], [3.87, 6.602, 13.444], [0.791, 0.266, 20.168], [2.479, 4.031, 16.424], [2.614, 7.39, 12.963], [0.584, 8.986, 18.065], [8.156, 5.753, 15.922], [5.909, 9.287, 18.074], [9.864, 9.374, 16.108], [8.34, 1.651, 14.579], [5.209, 3.827, 16.003], [1.537, 3.436, 14.625], [3.018, 1.804, 14.854]]}, "structure_after_r2SCAN": {"cell_angstrom": [10.5, 10.5, 29.0], "elements": "O Si Si Si O O O Si O O O O O O O Si O O Si Si O O Si O O Si O O Si O Si O Si O Si O O O Si O O O O O Si Si O O O Si O O O O Si O O Si O O O O O Si O Si O Si Si Si O O O O Hf O O O Hf Hf O Hf O Hf Hf O O Hf O O O O Hf O O O O Hf Hf O O O Hf O O Hf O O O O Hf O Hf Hf O O Hf Hf Hf O O O O O O O O O Hf O O Hf Hf Hf Hf O O O O Hf O O O O O O P O O Lu O O Lu Lu P O O O O Lu O Lu O O Lu O", "tags": "0001010110010101001110110111000101111000000100001001010101111010110001011212121111122222121211121222222211212221121212112122121111212212112221111111111111111111111111", "positions_angstrom": [[7.743, 0.365, 5.447], [9.655, 6.299, 8.066], [7.18, 1.645, 6.322], [8.575, 6.831, 10.947], [1.966, 5.513, 5.649], [2.41, 3.362, 9.541], [10.245, 7.582, 7.28], [2.258, 9.652, 10.209], [2.389, 0.758, 10.512], [6.762, 8.245, 5.252], [7.498, 1.3, 7.9], [-0.002, 1.399, 12.979], [8.402, 5.485, 7.415], [7.793, 4.98, 13.658], [0.429, 5.288, 7.987], [8.628, 1.671, 16.11], [3.124, 0.401, 6.673], [3.268, 7.054, 7.411], [2.17, 8.409, 12.191], [0.135, 6.218, 15.172], [7.108, 6.102, 10.794], [9.973, 4.476, 5.695], [5.617, 6.719, 10.914], [5.822, 8.278, 11.259], [5.882, 6.712, 7.24], [9.218, 4.857, 12.993], [8.382, 8.339, 11.501], [7.198, 10.156, 10.022], [1.796, 0.036, 7.543], [5.55, 1.588, 6.122], [4.544, 6.226, 7.998], [1.041, 8.881, 11.076], [3.195, 3.532, 8.09], [9.274, 6.828, 9.506], [2.121, -0.516, 14.959], [3.4, 9.64, 15.922], [1.467, 6.045, 16.083], [1.057, 1.199, 8.438], [6.973, 10.341, 8.449], [4.412, 6.795, 5.113], [4.245, 4.676, 7.615], [9.366, 8.758, 5.261], [4.045, 2.17, 8.198], [4.774, 5.968, 12.107], [7.913, 9.271, 5.841], [8.308, 4.665, 6.018], [7.144, 5.593, 5.214], [2.264, 9.379, 8.589], [0.162, 2.229, 10.516], [2.872, 6.86, 5.833], [5.365, 10.351, 8.091], [4.748, 6.45, 9.576], [7.734, 9.245, 7.49], [3.372, 8.922, 11.164], [6.051, 6.814, 5.628], [10.056, 2.343, 15.889], [7.751, 3.126, 5.992], [6.993, -0.141, 14.336], [-0.007, 7.62, 14.425], [2.139, 9.205, 13.558], [-0.098, 4.876, 14.182], [1.903, 3.441, 7.078], [9.538, 6.019, 11.938], [0.908, 4.65, 6.555], [3.405, 4.951, 13.953], [7.08, 9.294, 11.4], [0.64, 10.018, 6.572], [0.274, 8.526, 6.081], [4.538, 0.976, 7.24], [1.589, 1.963, 9.762], [1.712, 7.989, 5.443], [7.278, 8.9, 15.038], [7.653, 4.862, 17.963], [1.5, 4.727, 21.845], [9.434, 1.205, 19.515], [9.474, 1.232, 21.639], [4.24, 7.292, 14.172], [1.501, 8.228, 21.848], [4.049, 1.18, 19.532], [6.376, 3.16, 18.059], [8.116, -0.458, 19.806], [9.173, 4.643, 19.475], [0.389, 1.296, 18.17], [2.967, 8.226, 23.246], [5.631, -0.516, 22.144], [6.747, 1.235, 21.846], [4.219, 4.733, 21.662], [5.631, 6.481, 22.144], [8.082, 2.763, 19.253], [4.262, -0.52, 23.618], [2.637, 7.998, 17.966], [7.077, 2.984, 23.662], [6.57, 6.593, 18.341], [5.357, 2.965, 19.919], [7.554, 2.877, 16.324], [6.744, 8.233, 21.849], [5.579, 0.28, 15.036], [2.967, 1.226, 23.246], [8.224, 1.232, 23.226], [9.516, 6.482, 23.593], [7.076, -0.516, 23.661], [9.472, 4.731, 21.639], [2.966, 4.727, 23.244], [4.219, 8.232, 21.662], [5.345, 6.587, 19.974], [9.276, 8.218, 19.522], [1.819, 6.476, 23.662], [7.853, 8.292, 17.882], [1.819, 2.977, 23.662], [4.262, 6.478, 23.619], [0.387, -0.523, 22.127], [0.082, 4.618, 18.075], [3.862, 4.745, 19.65], [0.387, 2.977, 22.124], [2.776, 6.473, 19.907], [1.818, -0.524, 23.667], [6.76, -0.501, 18.404], [8.224, 4.731, 23.226], [4.041, 1.41, 16.057], [2.615, 4.854, 18.036], [9.517, 2.978, 23.594], [8.093, 6.507, 19.728], [9.514, -0.519, 23.594], [4.262, 2.98, 23.62], [5.159, 4.863, 18.111], [4.22, 1.234, 21.663], [5.444, -0.469, 19.995], [2.961, 1.184, 17.744], [1.34, 6.47, 18.271], [9.256, 6.305, 16.097], [1.502, 1.225, 21.848], [1.429, 3.005, 18.116], [0.386, 6.478, 22.124], [8.223, 8.231, 23.226], [3.898, 8.219, 19.545], [6.746, 4.732, 21.847], [6.022, 6.392, 16.248], [0.043, 2.995, 20.023], [7.077, 6.481, 23.661], [5.631, 2.982, 22.145], [9.472, 8.231, 21.639], [0.773, -0.621, 15.847], [0.094, 6.506, 19.938], [2.804, 2.914, 19.64], [8.397, 0.615, 17.394], [9.309, 3.439, 12.174], [0.103, 2.559, 12.036], [5.545, 1.145, 17.911], [2.924, -0.507, 19.716], [5.215, 8.39, 15.698], [6.916, 10.228, 12.709], [1.323, 3.377, 12.416], [3.696, 4.86, 16.172], [1.474, -0.604, 18.053], [3.714, 6.229, 13.222], [0.127, -0.614, 19.939], [2.38, 3.135, 16.191], [2.435, 6.806, 12.501], [-0.009, 8.149, 17.866], [7.608, 5.039, 15.702], [5.34, 8.442, 17.95], [9.38, 8.607, 15.941], [8.242, 0.793, 14.776], [5.001, 3.145, 16.217], [1.098, 2.714, 14.532], [2.532, 1.063, 14.652]]}, "run_times": ["melt and quench of 2 cells with the learned potential PET-MAD, 64 runs (166 atoms): 4,031 to 7,036 s each on 4 vCPUs (AMD EPYC).", "r²SCAN relaxation, 126 runs (166 atoms): 109 to 1,159 s each on 16 vCPUs (AMD EPYC, Intel Xeon).", "HSE06 single point, 4 runs (166 atoms): 487 to 1,197 s each on 16 vCPUs (AMD EPYC, Intel Xeon)."]}